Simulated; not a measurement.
{"formula": "Bi6MgO8(SO4)2", "space_group": "C2", "property": "point defect", "of": {"defect": "Sn on Bi's site", "site": ["Bi", "4c", 0.1535, 0.5054, 0.6457]}, "method": {"name": "HSE06 supercell at one k-point, with the atoms held where r²SCAN left them after a search in PBEsol, and corrected for its size", "program": "VASP 6.6.1, with our DFT code for the band gap and the permittivities, and pydefect 0.10.1 for the correction"}, "notes": ["Only the nearest neighbours are listed, so longer bonds may be left out.", "In such a compound of Bi, HSE06's gap may be too wide as well as too narrow, and the levels' depths err with it.", "The remaining notes are on the crystal's structure and ground state.", "With spin–orbit coupling a gap in r²SCAN is usually too narrow, so it needn't be nearer the real one than the gap without."], "values": {"host_band_gap_eV": 4.3, "stable_charges": [1, 0, -1], "transition_levels": [{"charges": "+1/0", "above_valence_band_eV": 1.44, "below_conduction_band_eV": 2.86}, {"charges": "0/-1", "above_valence_band_eV": 2.01, "below_conduction_band_eV": 2.29}]}, "structure": {"cell": {"a": 15.557, "b": 5.543, "c": 11.347, "beta": 131.85}, "sites": [["Bi", "4c", 0.0221, 0, 0.6947], ["Bi", "4c", 0.1535, 0.5054, 0.6457], ["Bi", "4c", 0.1608, 0.5787, 0.9906], ["Mg", "2a", 0, 0.9898, 0], ["S", "4c", 0.142, 0.4674, 0.2733], ["O", "2b", 0, 0.2774, 0.5], ["O", "2b", 0, 0.7558, 0.5], ["O", "4c", 0.0696, 0.4965, 0.3145], ["O", "4c", 0.093, 0.9313, 0.9436], ["O", "4c", 0.1061, 0.2437, 0.1776], ["O", "4c", 0.1192, 0.6775, 0.1723], ["O", "4c", 0.1622, 0.7286, 0.8111], ["O", "4c", 0.1729, 0.2339, 0.8141], ["O", "4c", 0.2348, 0.9551, 0.5871]], "relaxed_in": "r²SCAN", "starting_structure": "a guess, made by putting other elements into another crystal's structure, and relaxing or resizing it with learned potentials"}, "ground_state": {"method": "r²SCAN", "program": "our DFT code", "energy_above_hull_meV_per_atom": 0, "magnetic_order": "none"}, "notes_on_the_results": {"notes": ["Charges from +1 to −1 were calculated, in a supercell of 75 atoms whose images lie 11.3 Å apart. There, at one mean-value k-point, away from Γ, VASP relaxed ten defect structures with PBEsol, and then, with r²SCAN, the best at each charge that the defect held. A relaxation stops, often at its first step in the second functional, once it is predicted to gain under 4 meV more in the first or 8 meV in the second, and that gain is counted. One that runs out of steps may have up to 50 meV left. The size correction (after Kumagai and Oba) uses a static permittivity of 13 to 28 by axis. Of three sites it is on the one that is lowest at a charge of −1, by 0.08 and 0.16 eV in PBEsol. Its other charges were started only there, and on another site its levels may differ.", "VASP then ran HSE06 on three of the defect's structures and on the perfect cell, with the atoms held. Those are the states that were stable in r²SCAN or might become so, and the hybrid hasn't tested any other charge. The valence-band top is the perfect cell's highest level, moved by r²SCAN's step from its k-point to the true top, and the gap of 4.3 eV is HSE06's by our DFT code. These values leave out spin–orbit coupling, which narrows the ground state's gap by 0.33 eV.", "As the Fermi level rises through the gap, the defect's charge goes from +1 to 0, then −1. (+1/0) lies 1.44 eV above the valence-band top and 2.86 eV below the conduction-band bottom. (0/−1) lies 2.01 eV above the valence-band top and 2.29 eV below the conduction-band bottom.", "Counting from the valence-band top, the study from r²SCAN's energies, in the same gap, has (+1/0) at 1.38 eV; (0/−1) at 2.00 eV.", "At a charge of −1, it has 4 O at 2.20 to 2.33 Å, where Bi had 4 O at 2.18 to 2.29 Å. At a charge of 0, with one unpaired electron and 54% of the atoms' spin on one Sn, it has 4 O at 2.06 to 2.14 Å, where Bi had 4 O at 2.18 to 2.29 Å, and lies 0.3 Å off the site. At a charge of +1, it has 4 O at 1.97 to 2.01 Å, where Bi had 4 O at 2.18 to 2.29 Å, and lies 0.7 Å off the site.", "The remaining notes are on the crystal's structure and ground state.", "Without spin–orbit coupling, a wide gap in r²SCAN of an oxide of Bi is typically within about 10% of the measured edge of absorption."], "on_the_method": {"known_error": "Twenty donors' levels were 0.13 eV from measured ones on average, but the eight deeper than 0.1 eV were 0.3 off and the worst 1.2."}}, "run_times": {"this_property": ["Our DFT code, r²SCAN single point (25 atoms, 24 k-points): 19 s on 4 vCPUs (Intel Xeon).", "Our DFT code, HSE06 single point with band energies (25 atoms, 24 k-points, bands at 1 k-point): 2.5 min on 16 vCPUs (Intel Xeon).", "Our DFT code, r²SCAN single point with band energies (25 atoms, 72 k-points, bands at 4 k-points): 15 s on 16 vCPUs (Intel Xeon).", "Our DFT code, r²SCAN DFPT Γ-point phonons, permittivity and Born charges with their ground state (25 atoms, 24 k-points, further k-points of its own for the field's response): 2.3 min on 16 vCPUs (Intel Xeon).", "pydefect, finite-size charge corrections, 11 runs: 2 to 3 s each on 4 vCPUs (AMD EPYC), summing to 28 s.", "Its runs, timed or not, include those on the perfect crystal, and the semilocal search for the defect's structures."]}}